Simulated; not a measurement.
{"formula": "Ba6Ag3Zn", "space_group": "P2_1/m", "property": "relaxed structure and formation energy", "method": {"name": "r²SCAN", "program": "dft", "known_error": "On alloys and other crystals with few anions or none in our tests, it missed measured formation enthalpies by 0.05 eV per atom and volumes by 1.5% on average. Its competing phases and elements may have used any of our builds. Put on one zero, their energies agreed within 0.13 meV per atom in nine of ten, but about one magnetic run in fifty ended in another state."}, "notes": ["A learned potential took the relaxation's first steps, and DFT finished it. No distortion of lower symmetry was looked for, except any that an order of spins or orbitals brings, so the crystal may be unstable against one.", "The hull is built from a list of measured and predicted phases of these elements, in the same method. Most of those were relaxed by a learned potential and then loosely by DFT, which in a few left the potential's cell as it was.", "In our tests the cohesive energies of 22 transition metals missed by 0.4 eV per atom on average, and a compound carries its elements' errors in proportion.", "The states at the Fermi level are averaged over about 0.1 eV.", "A label such as Ba1 counts that element's sites, in the structure's order.", "The formation energy is relative to bcc Ba, fcc Ag and hcp Zn.", "Our list of phases has no other structure of this formula, so none was compared.", "r²SCAN can give a metal moments that are too large, or that the real one lacks, and can choose the wrong order."], "caution": "Some of these results are doubtful; see the notes after them.", "values": {"formation_energy_eV_per_atom": -0.151, "energy_above_hull_meV_per_atom": 54, "cohesive_energy_eV_per_atom": 2.38, "band_gap_eV": 0.0, "states_at_fermi_level_per_eV_per_atom": 0.83, "unenhanced_sommerfeld_coefficient_mJ_per_K2_per_mol_of_atoms": 1.95, "density_g_per_cm3": 4.65, "volume_Å3_per_atom": 43.3, "magnetic_order": "ferromagnetic", "kind_of_order_is_decided_in_this_method": false, "net_moment_μB_per_formula_unit": 0.24, "dimensions_of_bonding": 3, "is_polar": false, "nearest_neighbours_Å": {"Ag–Ag": 2.84, "Ag–Zn": 3.06, "Ba–Ag": 3.37}, "neighbours": {"Ba1": "3 Ag (2 at 3.40 and 1 at 3.41 Å) and 5 Ba (2 at 4.32, 2 at 4.37 and 1 at 4.38 Å)", "Ba2": "3 Ag (1 at 3.52 and 2 at 3.63 Å) and 5 Ba (1 at 4.22, 2 at 4.41 and 2 at 4.52 Å)", "Ba3": "2 Ag at 3.37 Å, 2 Zn at 3.48 Å and 5 Ba (1 at 4.11, 2 at 4.40 and 2 at 4.42 Å)", "Ba4": "5 Ag (2 at 3.44, 1 at 3.46 and 2 at 3.58 Å), 2 Zn at 3.46 Å and 6 Ba (1 at 3.99, 2 at 4.41 and 3 at 4.50 Å)", "Ba5": "4 Ag (2 at 3.45, 1 at 3.58 and 1 at 3.82 Å), 1 Zn at 3.73 Å and 6 Ba (1 at 4.38, 2 at 4.42 and 3 at 4.50 Å)", "Ba6": "3 Ag (2 at 3.37 and 1 at 3.70 Å), 2 Zn at 3.40 Å and 7 Ba at 3.99 to 4.40 Å", "Ag1": "1 Zn at 3.06 Å and 7 Ba at 3.37 to 3.63 Å", "Ag2": "2 Ag at 2.84 Å (112° apart) and 6 Ba at 3.44 to 3.58 Å", "Ag3": "7 Ba at 3.37 to 3.82 Å", "Zn": "1 Ag at 3.06 Å and 7 Ba at 3.40 to 3.73 Å"}, "lowest_mixture_of_other_formulas": [{"formula": "BaAg", "space_group": "Pnma", "share_of_atoms": 0.6, "formation_energy_eV_per_atom": -0.267, "structure_is_from": "the Materials Project"}, {"formula": "Ba2Zn", "space_group": "I4/mmm", "share_of_atoms": 0.3, "formation_energy_eV_per_atom": -0.149, "structure_is_from": "the Materials Project"}, {"formula": "Ba", "share_of_atoms": 0.1}], "energy_above_that_mixture_meV_per_atom": 54}, "structure": {"cell": {"a": 12.921, "b": 4.72, "c": 15.398, "beta": 112.76}, "sites": [["Ba", "2e", 0.02, 0.25, 0.39], ["Ba", "2e", 0.0589, 0.25, 0.9025], ["Ba", "2e", 0.3942, 0.25, 0.5807], ["Ba", "2e", 0.6561, 0.25, 0.9048], ["Ba", "2e", 0.6652, 0.25, 0.2001], ["Ba", "2e", 0.7387, 0.25, 0.6805], ["Ag", "2e", 0.1705, 0.25, 0.1505], ["Ag", "2e", 0.4335, 0.25, 0.9768], ["Ag", "2e", 0.8069, 0.25, 0.4684], ["Zn", "2e", 0.4219, 0.25, 0.2732]], "relaxed_in": "r²SCAN", "before_relaxation": {"source": "a calculated one from the Alexandria database", "space_group": "P2_1/m", "cell": {"a": 12.904, "b": 4.729, "c": 15.453, "beta": 112.08}, "sites": [["Ba", "2e", 0.0207, 0.25, 0.3911], ["Ba", "2e", 0.0628, 0.25, 0.9026], ["Ba", "2e", 0.3985, 0.25, 0.5796], ["Ba", "2e", 0.657, 0.25, 0.9024], ["Ba", "2e", 0.6622, 0.25, 0.2005], ["Ba", "2e", 0.7434, 0.25, 0.6774], ["Ag", "2e", 0.1622, 0.25, 0.1501], ["Ag", "2e", 0.429, 0.25, 0.9754], ["Ag", "2e", 0.8052, 0.25, 0.4659], ["Zn", "2e", 0.4202, 0.25, 0.2751]]}}, "notes_on_the_results": {"notes": ["The magnetic order is undecided, since no order with opposed spins was tried."]}, "run_times": {"relaxation_and_ground_state": ["The learned potential PET-MAD, first guess at the structure, which DFT may not use (20 atoms): 10 s on 4 vCPUs (AMD EPYC).", "r²SCAN single point, 5 runs (20 atoms): from 10 s (48 k-points, light settings) to 1.8 min (48 k-points, spin-polarised, light settings) on 16 vCPUs, summing to 5.0 min.", "r²SCAN relaxation, 4 runs (20 atoms): from 38 s (120 k-points, 2 steps) to 5.6 min (120 k-points, spin-polarised, 2 steps) on 16 vCPUs, summing to 9.1 min.", "r²SCAN single point with band energies (20 atoms, 120 k-points, bands at 116 k-points, spin-polarised): 6.2 min on 16 vCPUs (Intel Xeon).", "Together these used 5.4 vCPU-hours."]}}